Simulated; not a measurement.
{"formula": "Y5Ru2Bi", "space_group": "I4/mcm", "property": "orbital make-up of the electronic states", "method": {"name": "r²SCAN, with Löwdin's projections of the states", "program": "our DFT code", "known_error": "In our tests on 61 crystals, our DFT code and VASP agreed within 0.05 eV on a centre and 1 point on a share nine times in ten, but another choice of orbitals often changes a share by 10 to 60% of itself, and typically moves a centre by 0.1 eV, or by 0.3 for an early metal's d and 0.7 for a metal's p."}, "notes": ["Our DFT code projects the states on free atoms' orbitals, made orthogonal by Löwdin's method, and our own script averages over energy, so counts and shares are approximate.", "A shell's centre is the mean energy of the middle 80% of its filled states, over all its element's atoms, and its marks are the means around their 10% and 90% points. Its count includes its share of the bonds, so a formally empty shell has one too.", "Energies are from the Fermi level, and states are counted down to −12 eV, or −17 for Y 4d, Bi 6s and Bi 6p. A shell may have gaps between its marks, so its centre is a mean and needn't be a level. Weight in a distant band can pull a mark far out, and the centre too.", "Densities of states are of both spins, and are converged to about 5%, except beside narrow peaks and in dips. Those at the Fermi level are averaged over about 0.1 eV, so beside a steep edge they take in its tail.", "The rest of the states lies in shells that aren't named, such as most elements' outer s, or in no orbital, as between the atoms. Most metals' empty p shells aren't projected on, so their neighbours' counts and shares take in part of that weight.", "The d shell of Y is wide enough to take in part of the neighbours' states, so its weight in the filled states and at the Fermi level can be too high.", "These states are calculated without spin–orbit coupling, which would split Bi 6p."], "values": {"filled_shells": {"Y 4d": {"electrons_per_atom": 2.0, "centre_eV": -1.89, "lower_mark_eV": -3.5, "upper_mark_eV": -0.3}, "Ru 4d": {"electrons_per_atom": 7.6, "centre_eV": -1.86, "lower_mark_eV": -2.8, "upper_mark_eV": -1.0}, "Bi 6s": {"electrons_per_atom": 1.6, "centre_eV": -11.35, "lower_mark_eV": -11.4, "upper_mark_eV": -9.9}, "Bi 6p": {"electrons_per_atom": 3.9, "centre_eV": -2.96, "lower_mark_eV": -4.1, "upper_mark_eV": -1.2}}, "states_at_the_fermi_level_per_eV_per_atom": 0.87, "mean_states_per_eV_per_atom_in_ranges_from_the_fermi_level": {"−1.5 to 0 eV": 0.85, "−0.3 to 0 eV": 0.81, "0 to 0.3 eV": 0.72, "0 to 1.5 eV": 0.94}, "shares_at_the_fermi_level_percent": {"Y 4d": 61, "Ru 4d": 17, "Bi 6p": 4, "the rest": 18}, "states_at_the_fermi_level_per_eV_per_atom_of_its_element": {"Y 4d": 0.85, "Ru 4d": 0.58, "Bi 6s": 0.015, "Bi 6p": 0.26}}, "structure": {"cell": {"a": 7.746, "c": 13.765}, "sites": [["Y", "4c", 0, 0, 0], ["Y", "16l", 0.1562, 0.6562, 0.1316], ["Ru", "8h", 0.3595, 0.8595, 0], ["Bi", "4a", 0, 0, 0.25]], "relaxed_in": "r²SCAN", "starting_structure": "a calculated one from the Alexandria database"}, "ground_state": {"method": "r²SCAN", "program": "our DFT code", "energy_above_hull_meV_per_atom": 23, "magnetic_order": "none"}, "notes_on_the_results": {"notes": ["Within 1.5 eV of the Fermi level the density of states, per eV and atom and averaged over about 0.1 eV, is highest (1.70) at −1.30 eV. It stays above half of that from −2.83 to −1.02 eV, which reaches beyond those 1.5 eV. Within 1.5 eV of the Fermi level it is lowest (0.37) at −0.70 eV."]}, "run_times": {"this_property": ["Our DFT code, r²SCAN single point with density of states (16 atoms, 6×6×6 k-mesh, 10×10×10 k-mesh for the density of states): 38 s on 16 vCPUs (AMD EPYC)."]}}